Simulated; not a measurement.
{"formula": "Pb2RuO5", "space_group": "I4mm", "property": "relaxed structure and formation energy", "method": {"name": "r²SCAN+rVV10", "program": "dft", "known_error": "On layered crystals in our tests, it missed measured formation enthalpies by 0.08 eV per atom and volumes by 1.9% on average. Its competing phases and elements may have used any of our builds. Put on one zero, their energies agreed within 0.13 meV per atom in nine of ten, but about one magnetic run in fifty ended in another state."}, "notes": ["A learned potential took the relaxation's first steps, and DFT finished it. No distortion of lower symmetry was looked for, except any that an order of spins or orbitals brings, so the crystal may be unstable against one.", "The values with spin–orbit coupling rest on a further run, with no atom moved. All the others leave it out. In our tests on four compounds of Pb, formation energies lay 0.12 eV per atom below measured enthalpies on average without the coupling, and 0.03 below with it.", "The hull is built from a list of measured and predicted phases of these elements, in the same method. Most of those were relaxed by a learned potential and then loosely by DFT, which in a few left the potential's cell as it was.", "In our tests the cohesive energies of 22 transition metals missed by 0.4 eV per atom on average, and a compound carries its elements' errors in proportion.", "Without spin–orbit coupling, which lowers free atoms of Tl, Pb, Bi and Po, the cohesive energy is too high.", "A label such as O1 counts that element's sites, in the structure's order.", "The formation energy is relative to fcc Pb, hcp Ru and O₂ molecules.", "Our list of phases has no other structure of this formula, so none was compared."], "caution": "Some of these results are doubtful; see the notes after them.", "structure": {"cell": {"a": 5.739, "c": 8.485}, "sites": [["Pb", "4b", 0, 0.5, 0], ["Ru", "2a", 0, 0, 0.2175], ["O", "2a", 0, 0, 0.4171], ["O", "8c", 0.2168, 0.2168, 0.1408]], "relaxed_in": "r²SCAN+rVV10", "before_relaxation": {"source": "a calculated one from the Alexandria database", "space_group": "I4mm", "cell": {"a": 5.849, "c": 9.361}, "sites": [["Pb", "4b", 0, 0.5, 0], ["Ru", "2a", 0, 0, 0.1962], ["O", "2a", 0, 0, 0.3804], ["O", "8c", 0.216, 0.216, 0.1249]]}}, "values": {"formation_energy_eV_per_atom": -1.117, "energy_above_hull_meV_per_atom": 116, "cohesive_energy_eV_per_atom": 4.51, "band_gap_eV": 1.04, "gap_is_direct": false, "least_direct_gap_eV": 1.07, "density_g_per_cm3": 7.08, "volume_Å3_per_atom": 17.47, "magnetic_order": "none", "formation_energy_with_spin_orbit_eV_per_atom": -1.052, "band_gap_with_spin_orbit_eV": 1.0, "least_direct_gap_with_spin_orbit_eV": 1.0, "dimensions_of_bonding": 2, "is_polar": true, "nearest_neighbours_Å": {"Ru–O": 1.69, "Pb–O": 2.37}, "neighbours": {"Pb": "6 O (4 at 2.37 and 2 at 2.95 Å)", "Ru": "5 O (1 at 1.69 and 4 at 1.88 Å) [RuO₅ square pyramid]", "O1": "1 Ru at 1.69 Å and 4 Pb at 2.95 Å", "O2": "1 Ru at 1.88 Å and 2 Pb at 2.37 Å"}, "shortest_distances_of_other_pairs_Å": {"Pb–Ru": 3.41}, "lowest_mixture_of_other_formulas": [{"formula": "Pb14Ru10O39", "space_group": "Amm2", "share_of_atoms": 0.787, "formation_energy_eV_per_atom": -1.278, "structure_is_by_analogy": true}, {"formula": "PbO2", "space_group": "Pbcn", "share_of_atoms": 0.15, "formation_energy_eV_per_atom": -1.029, "structure_is_from": "the Materials Project"}, {"formula": "Pb2O3", "space_group": "P2_1/c", "share_of_atoms": 0.062, "formation_energy_eV_per_atom": -1.153, "structure_is_from": "the Materials Project"}], "energy_above_that_mixture_meV_per_atom": 116}, "notes_on_the_results": {"notes": ["Through its 6 O, Pb shares edges with 4 Pb and 2 Ru, and corners with 2 Pb (Pb–O–Pb 152°) and 2 Ru. Through its 5 O, Ru shares edges with 4 Pb, and corners with 4 Pb.", "The strongest bonds, judged by their lengths, form layers, and the shortest contact between those is Pb–O at 2.95 Å.", "No moments survive from a start with parallel spins.", "The band gap is indirect, from the zone-boundary point k = (0, 0, 1) to a point near k = (0.21, 0, 1). At their nearest, the two edges' k-points lie 0.23 Å⁻¹ apart. The least direct gap lies at the zone-boundary point k = (0, 0, 1). Here k is in the reciprocal axes of the conventional cell.", "At its size, the gap in r²SCAN+rVV10 is typically 20 to 40% too narrow, by our tests, and can be under half the real one."]}, "run_times": {"relaxation_and_ground_state": ["The learned potential PET-MAD, first guess at the structure, which DFT may not use (8 atoms): 13 s on 4 vCPUs (AMD EPYC).", "r²SCAN+rVV10 single point, 2 runs (8 atoms, 75 k-points): 4 s and 16 s (spin-polarised) on 4 vCPUs (Intel Xeon).", "r²SCAN+rVV10 relaxation, 2 runs (8 atoms, 75 k-points): 9 s (2 steps) and 19 s (8 steps) on 4 vCPUs (Intel Xeon).", "r²SCAN+rVV10 relaxation (8 atoms, 7×7×7 k-mesh, 2 steps): 5 s on 16 vCPUs (Intel Xeon).", "r²SCAN+rVV10 single point with band energies, 3 runs (8 atoms, 75 k-points): from 10 s (bands at 61 k-points) to 16 s (bands at 28 k-points) on 4 vCPUs (Intel Xeon), summing to 37 s.", "r²SCAN+rVV10+SOC single point with band energies (8 atoms, 75 k-points, bands at 10 k-points): 9 s on 4 vCPUs (Intel Xeon).", "Together these used 8.5 vCPU-minutes."]}}